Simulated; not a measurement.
{"formula": "Li2CdCrCl6", "space_group": "P1", "property": "band gap", "method": {"name": "HSE06, without phonons or spin–orbit coupling", "program": "dft", "known_error": "In our tests on 44 magnetic insulators of 3d metals, HSE06 missed the measured gap, mostly an edge of absorption, by 0.7 eV on average, and was usually too wide."}, "notes": ["Whether the gap is direct is judged in the zone of the magnetic cell, which is twice as large as the crystal's primitive cell and folds its bands.", "Excitations within a partly filled d shell can absorb light far below this gap.", "The remaining notes are on the crystal's structure and ground state.", "r²SCAN+U can choose the wrong magnetic order, or give one to a crystal that really has none.", "With a U, an order of the d orbitals can distort a crystal far more than it really does."], "caution": "The crystal's structure or ground state is in some doubt; see the notes after the results.", "structure": {"cell": {"a": 6.332, "b": 6.371, "c": 6.854, "alpha": 62.9, "beta": 89.55, "gamma": 62.62}, "sites": [["Li", "1a", 0, 0, 0], ["Li", "1a", 0.4979, 0.9908, 0.4883], ["Cd", "1a", 0.2971, 0.4014, 0.9043], ["Cr", "1a", 0.7978, 0.3943, 0.417], ["Cl", "1a", 0.0554, 0.535, 0.1984], ["Cl", "1a", 0.2188, 0.8849, 0.7075], ["Cl", "1a", 0.3799, 0.9139, 0.1887], ["Cl", "1a", 0.5892, 0.2025, 0.6806], ["Cl", "1a", 0.7145, 0.2185, 0.1992], ["Cl", "1a", 0.8805, 0.5263, 0.6764]], "relaxed_in": "r²SCAN+U (U = 1 eV on Cr)", "starting_structure": "a calculated one from the Alexandria database"}, "values": {"band_gap_eV": 3.2, "gap_type": "indirect", "least_direct_gap_eV": 3.26, "sizes_of_the_largest_moments_within_atomic_spheres_μB": {"Cr": 3.47}}, "ground_state": {"method": "r²SCAN+U", "program": "dft", "energy_above_hull_meV_per_atom": 29, "band_gap_eV": 1.58, "magnetic_order": "antiferromagnetic"}, "notes_on_the_results": {"notes": ["The remaining notes are on the crystal's structure and ground state.", "The crystal's relaxation began in space group R3 with 10 atoms in the primitive cell, and didn't keep that symmetry."]}, "run_times": {"this_property": ["HSE06 single point with band energies (20 atoms, 18 k-points, bands at 7 k-points, spin-polarised): 96 s on 16 vCPUs (Intel Xeon)."]}}